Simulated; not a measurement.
{"formula": "LiZn4P3", "space_group": "R-3m", "property": "refractive index and optical absorption", "method": {"name": "r²SCAN by independent particles, moved to HSE06's gap, without excitons, local fields, phonons or spin–orbit coupling", "program": "dft", "known_error": "In our tests on 54 crystals with direct gaps over 1.2 eV, it missed the refractive index measured below the gap by 3% on average, while Abbe numbers were about a quarter too high, and absorption near the edge was often only half the measured."}, "notes": ["The onsets share the error of HSE06's gap. In our tests on 150 semiconductors to which it gave 1 to 4 eV, HSE06 missed the measured gap by 0.3 eV on average, and was up to about 1 eV too narrow in ionic ones."], "caution": "Some of these results are doubtful; see the notes after them.", "values": {"refractive_index_at_long_wavelengths": 3.22, "electronic_permittivity": 10.3, "refractive_index_at_589_nm": 3.78, "refractive_index_at_589_nm_by_polarisation": {"across c": 3.77, "along c": 3.78}, "birefringence_at_long_wavelengths": 0.052, "birefringence_at_589_nm": 0.003, "abbe_number": null, "onset_of_direct_absorption_at_1_per_μm_eV": 2.2, "onset_above_band_gap_eV": 1.07, "onset_of_direct_absorption_at_10_per_μm_eV": 2.47, "direct_absorption_at_589_nm_per_μm": 0.41, "efficiency_of_an_ideal_solar_cell_0.5_μm_thick_by_direct_absorption_percent": 9.7}, "structure": {"cell": {"a": 3.974, "c": 30.449}, "sites": [["Li", "3a", 0, 0, 0], ["Zn", "6c", 0, 0, 0.2004], ["Zn", "6c", 0, 0, 0.3987], ["P", "3b", 0, 0, 0.5], ["P", "6c", 0, 0, 0.2782]], "relaxed_in": "r²SCAN", "starting_structure": "a guess, made by putting other elements into another crystal's structure, and relaxing or resizing it with learned potentials"}, "ground_state": {"method": "r²SCAN", "program": "dft", "energy_above_hull_meV_per_atom": 31, "magnetic_order": "none"}, "notes_on_the_results": {"notes": ["Every transition is moved up by 0.42 eV, which makes the least direct gap 1.82 eV, as in HSE06. The band gap in HSE06 is 1.14 eV, and without phonons nothing is absorbed between the two.", "The transition across r²SCAN's least direct gap, at Γ, is allowed: its Kane energy 2|p|²/m is 1.38 eV, as a mean over polarisations (2.1 across c and 0.00 along c). That is summed over the 2 transitions within about 0.03 eV of the lowest.", "Direct absorption that is under 1 per μm, but can still matter in a thick piece, begins at the least direct gap of 1.82 eV.", "The polarisations' onsets lie close together: their spread, from where one reaches 1 per μm to where all do, is 0.04 eV.", "Up to 9 eV, the mean ε₂, smoothed by 0.1 eV, has peaks of 23 at 4.2 eV and 18 at 5.1 eV.", "Light of 589 nm lies above the direct gap, so the index there is the real part of a complex one, which we haven't tested and which can change fast with the wavelength. The mean index rises by 0.5496 from 656 to 486 nm, for an Abbe number of 5.1, which doesn't count, since the crystal absorbs at or near those wavelengths.", "Sunlight (AM1.5G) offers 43.1 mA/cm² above the band gap of 1.14 eV, of which a film 500 nm thick on a mirror, with no reflection at its front, absorbs 13.0 by direct transitions. With only the radiative loss of a perfect absorber with that gap, a film's efficiency would be 9.7%. With so indirect a gap a real film also absorbs with a phonon's help, as silicon does, and could be far more efficient.", "The remaining notes are on the crystal's structure and ground state.", "At its size, the gap in r²SCAN is typically 20 to 40% too narrow, by our tests, and can be under half the real one."]}, "run_times": {"this_property": ["HSE06 single point with band energies (8 atoms, 121 k-points, bands at 4 k-points): 22 s on 16 vCPUs (Intel Xeon).", "r²SCAN single point with independent-particle optics (8 atoms, 338 k-points, 169-point k-mesh for the optics, 62 bands, k·p interpolation between the k-points): 36 s on 4 vCPUs (Intel Xeon).", "r²SCAN single point with independent-particle optics (8 atoms, 338 k-points, 1 k-point for the optics, 12 empty bands): 19 s on 4 vCPUs (Intel Xeon).", "Together these used 9.5 vCPU-minutes."]}}